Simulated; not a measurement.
{"formula": "LaAuSb2", "space_group": "P4/nmm", "property": "orbital make-up of the electronic states", "method": {"name": "r²SCAN+rVV10, with Löwdin's projections of the states", "program": "our DFT code", "known_error": "In our tests on 61 crystals, our DFT code and VASP agreed within 0.05 eV on a centre and 1 point on a share nine times in ten, but another choice of orbitals often changes a share by 10 to 60% of itself, and typically moves a centre by 0.1 eV, or by 0.3 for an early metal's d and 0.7 for a metal's p."}, "notes": ["Our DFT code projects the states on free atoms' orbitals, made orthogonal by Löwdin's method, and our own script averages over energy, so counts and shares are approximate.", "A shell's centre is the mean energy of the middle 80% of its filled states, over all its element's atoms, and its marks are the means around their 10% and 90% points. Its count includes its share of the bonds, so a formally empty shell has one too.", "Energies are from the Fermi level, and states are counted down to −12 eV, or −17 for La 5d, Sb 5s and Sb 5p. A shell may have gaps between its marks, so its centre is a mean and needn't be a level. Weight in a distant band can pull a mark far out, and the centre too.", "Densities of states are of both spins, and are converged to about 5%, except beside narrow peaks and in dips. Those at the Fermi level are averaged over about 0.1 eV, so beside a steep edge they take in its tail.", "The rest of the states lies in shells that aren't named, such as most elements' outer s, or in no orbital, as between the atoms. Most metals' empty p shells aren't projected on, so their neighbours' counts and shares take in part of that weight.", "The d shell of La is wide enough to take in part of the neighbours' states, so its weight in the filled states and at the Fermi level can be too high.", "The f shell of La is empty in the free atom, so its count is mixed in from other states, and its weight in the filled states and at the Fermi level depends much on the projection.", "These states are calculated without spin–orbit coupling, which would split Au 5d and Sb 5p."], "caution": "The crystal's structure or ground state is in some doubt; see the notes after the results.", "structure": {"origin_choice": 2, "cell": {"a": 4.436, "c": 10.594}, "sites": [["La", "2c", 0.25, 0.25, 0.2545], ["Au", "2a", 0.75, 0.25, 0], ["Sb", "2b", 0.75, 0.25, 0.5], ["Sb", "2c", 0.25, 0.25, 0.8319]], "relaxed_in": "r²SCAN+rVV10", "starting_structure": "a measured one from the Crystallography Open Database"}, "values": {"filled_shells": {"La 5d": {"electrons_per_atom": 2.3, "centre_eV": -2.65, "lower_mark_eV": null, "upper_mark_eV": -0.6}, "La 4f": {"electrons_per_atom": 0.2, "centre_eV": -1.45, "lower_mark_eV": -5.2, "upper_mark_eV": -0.2}, "Au 5d": {"electrons_per_atom": 9.7, "centre_eV": -4.66, "lower_mark_eV": -5.8, "upper_mark_eV": -2.8}, "Sb 5s": {"electrons_per_atom": 1.6, "centre_eV": -9.27, "lower_mark_eV": -10.7, "upper_mark_eV": -4.7}, "Sb 5p": {"electrons_per_atom": 3.4, "centre_eV": -2.7, "lower_mark_eV": -5.9, "upper_mark_eV": -0.7}}, "states_at_the_fermi_level_per_eV_per_atom": 0.24, "mean_states_per_eV_per_atom_in_ranges_from_the_fermi_level": {"−1.5 to 0 eV": 0.57, "−0.3 to 0 eV": 0.33, "0 to 0.3 eV": 0.21, "0 to 1.5 eV": 0.26}, "shares_at_the_fermi_level_percent": {"Sb 5p": 58, "La 5d": 19, "La 4f": 8, "Au 5d": 6, "Sb 5s": 5, "the rest": 5}, "states_at_the_fermi_level_per_eV_per_atom_of_its_element": {"La 5d": 0.18, "La 4f": 0.073, "Au 5d": 0.058, "Sb 5s": 0.024, "Sb 5p": 0.28}}, "ground_state": {"method": "r²SCAN+rVV10", "program": "our DFT code", "energy_above_hull_meV_per_atom": 30, "magnetic_order": "none"}, "notes_on_the_results": {"notes": ["Part of La 5d lies far down, among the s bands, which pull its lower mark down to −8.2 eV, so that isn't given as a value.", "Within 1.5 eV of the Fermi level the density of states, per eV and atom and averaged over about 0.1 eV, is highest (0.84) at the lower end of that range. Within 1.5 eV of the Fermi level it is lowest (0.16) at +0.45 eV.", "The remaining notes are on the crystal's structure and ground state.", "Learned potentials relaxed some other structures of this formula and put them higher, and DFT didn't calculate them, so one may still be lower."]}, "run_times": {"this_property": ["Our DFT code, r²SCAN+rVV10 single point with density of states (8 atoms, 256 k-points, 1,575-point k-mesh for the density of states): 15 s on 16 vCPUs (AMD EPYC)."]}}